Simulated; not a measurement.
{"formula": "Ba2Au3Ge", "space_group": "Pmm2", "property": "orbital make-up of the electronic states", "method": {"name": "r²SCAN, with Löwdin's projections of the states", "program": "our DFT code", "known_error": "In our tests on 61 crystals, our DFT code and VASP agreed within 0.05 eV on a centre and 1 point on a share nine times in ten, but another choice of orbitals often changes a share by 10 to 60% of itself, and typically moves a centre by 0.1 eV, or by 0.3 for an early metal's d and 0.7 for a metal's p."}, "notes": ["Our DFT code projects the states on free atoms' orbitals, made orthogonal by Löwdin's method, and our own script averages over energy, so counts and shares are approximate.", "A shell's centre is the mean energy of the middle 80% of its filled states, over all its element's atoms, and its marks are the means around their 10% and 90% points. Its count includes its share of the bonds, so a formally empty shell has one too.", "Energies are from the Fermi level, and states are counted down to −12 eV, or −17 for Ba 5p, Ge 4s and Ge 4p. A shell may have gaps between its marks, so its centre is a mean and needn't be a level. Weight in a distant band can pull a mark far out, and the centre too.", "Densities of states are of both spins, and are converged to about 5%, except beside narrow peaks and in dips. Those at the Fermi level are averaged over about 0.1 eV, so beside a steep edge they take in its tail.", "The rest of the states lies in shells that aren't named, such as most elements' outer s, or in no orbital, as between the atoms. Most metals' empty p shells aren't projected on, so their neighbours' counts and shares take in part of that weight.", "The empty d shell of Ba is projected on for the shares, and not for the counts.", "The d shell of Ba is wide enough to take in part of the neighbours' states, so its weight at the Fermi level can be too high.", "These states are calculated without spin–orbit coupling, which would split Au 5d and Ba 5p."], "values": {"filled_shells": {"Ba 5p": {"electrons_per_atom": 6.0, "centre_eV": -13.79, "lower_mark_eV": -14.0, "upper_mark_eV": -13.4}, "Au 5d": {"electrons_per_atom": 9.8, "centre_eV": -4.52, "lower_mark_eV": -5.5, "upper_mark_eV": -3.4}, "Ge 4s": {"electrons_per_atom": 1.7, "centre_eV": -8.25, "lower_mark_eV": -9.3, "upper_mark_eV": -2.8}, "Ge 4p": {"electrons_per_atom": 3.6, "centre_eV": -2.2, "lower_mark_eV": -5.7, "upper_mark_eV": -0.2}}, "states_at_the_fermi_level_per_eV_per_atom": 0.49, "mean_states_per_eV_per_atom_in_ranges_from_the_fermi_level": {"−1.5 to 0 eV": 0.4, "−0.3 to 0 eV": 0.55, "0 to 0.3 eV": 0.5, "0 to 1.5 eV": 0.55}, "shares_at_the_fermi_level_percent": {"Ge 4p": 37, "Ba 5d": 29, "Au 5d": 8, "Ge 4s": 2, "the rest": 26}, "states_at_the_fermi_level_per_eV_per_atom_of_its_element": {"Ba 5d": 0.42, "Au 5d": 0.073, "Ge 4s": 0.046, "Ge 4p": 1.07}}, "structure": {"cell": {"a": 4.442, "b": 4.698, "c": 8.107}, "sites": [["Ba", "1a", 0, 0, 0], ["Ba", "1b", 0, 0.5, 0.4883], ["Au", "1c", 0.5, 0, 0.3318], ["Au", "1c", 0.5, 0, 0.6848], ["Au", "1d", 0.5, 0.5, 0.1352], ["Ge", "1d", 0.5, 0.5, 0.81]], "relaxed_in": "r²SCAN", "starting_structure": "a calculated one from the Alexandria database"}, "ground_state": {"method": "r²SCAN", "program": "our DFT code", "energy_above_hull_meV_per_atom": 46, "magnetic_order": "none"}, "notes_on_the_results": {"notes": ["Within 1.5 eV of the Fermi level the density of states, per eV and atom and averaged over about 0.1 eV, is highest (0.73) at the upper end of that range. Within 1.5 eV of the Fermi level it is lowest (0.23) at −1.40 eV."]}, "run_times": {"this_property": ["Our DFT code, r²SCAN single point with density of states, 2 runs (6 atoms, 320 k-points, 1,680-point k-mesh for the density of states): 36 to 40 s each on 16 vCPUs (AMD EPYC).", "Of these, the runs added for the analysis of the shells (methods run: r²SCAN) used 9.6 vCPU-minutes.", "Of these, the runs added for the analysis of the Fermi level (methods run: r²SCAN) used 11 vCPU-minutes.", "A calculation may also rest on runs that weren't added for it."]}}